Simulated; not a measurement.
{"property": "binding of a point defect to a dislocation", "host": "GaP", "host_structure": "zinc-blende", "dislocation": "perfect 60° dislocation", "burgers_vector": "1/2⟨110⟩, 3.86 Å long", "line": "⟨110⟩", "glide_plane": "{111}", "core": "Ga core", "form": "glide set, with a 5/7 ring and a single period (rings as seen along the line)", "defect": "O in place of P", "series": ["Substitutes for P, and its vacancy, at the perfect 60° dislocation (Ga core) in GaP, by defect", "O in place of P at the dislocations of GaP, by dislocation"], "definition": "The defect's energy in the perfect crystal less that at its best place found at the core, each over the same cell without it, so that a positive value means attraction. The defect is defined by the atoms added and removed, and may take any shape. The main value has the Fermi level at the middle of each method's own gap, and on each side the charge that HSE06 makes stable there, among those found. The cores' own bands keep their filling.", "cell": "A periodic cell of 576 atoms, 15.4 Å long along the line, has two straight dislocations of opposite sign. Each lies 19 Å from the nearest other, and the cell was strained to cancel its mean stress, except along the line. They were begun undissociated, and the cell is too small for widely split partials. The two cores are chemically unlike, and can carry opposite charges, which shifts each one's electrostatic potential. One dislocation takes the defect.", "method": "Plane-wave PAW DFT in our DFT code, at 0 K, with no vibrations or spin–orbit coupling. Every run has a cutoff of 330 eV (the middle of its fade, and below the program's default for many elements) and Gaussian smearing of 0.01 eV. r²SCAN relaxed the structures, at its own lattice. The values in HSE06 and a dielectric-dependent r²SCAN hybrid (10.7% exact exchange, which is 1/ε∞ in r²SCAN) are single points on those. Each supercell's energy follows our DFT code's search for lower electronic states, magnetic ones included. The reference is a perfect supercell of 576 atoms with the same length along the line. Forces are under 0.02 eV/Å, at the k-point (¼, ¼, ¼). Charged cells have Kumagai and Oba's correction, with r²SCAN's static permittivity (a mean of 11.4), and the two cells are aligned by the potential at the atoms farthest from the cores. A charge counts only where our own test finds its carriers bound to the defect, and not spread through the cell or along a core. A carrier that only a hybrid's own relaxation would trap is missed.", "search": "At the core the learned potential PET-MAD made 57 relaxations, from unlike sites and from random leaps. At each charge of the main search another learned potential relaxed 37 starts. DFT relaxed 23 structures: the lowest of those and some sites picked for their strain or bonding, and at other charges its own lowest and some with a bond opened. The perfect crystal was searched likewise, with 14 in DFT.", "known_errors": "This kind of calculation missed its small check against measurements. In Si, r²SCAN binds neutral O 44% and neutral B 90% more strongly than measured, and neutral Au 53% more weakly, though measurements average over sites. A weaker check of sites, mostly against images of nitride alloys, passed with 9 of 10: in eight cases in GaN, AlN and diamond (four from one experiment) r²SCAN puts the solute on the observed side of the core, as its size alone would, and in GaN it picks the dislocation that gathers more Al, but not the one that gathers more Mg. Binding energies in other hosts, and the charge levels, are unchecked. In 15 repeats, a cell with 1.8 times the atoms changed r²SCAN's binding by 0.025 eV (3%) on average, and by up to 0.08 eV (20%) for a charged dopant in GaAs. In 5, a longer line changed it by 0.016 eV (1%) on average. In 29 random cases, two searches from different seeds, one twice as wide and neither with exchanges of atoms, gave main values within 0.05 eV in 25. For a vacancy and an interstitial in SiC they differed by 0.6 and 0.7 eV (19 and 66%). In 6 cases the energy at some charge differed by over 0.1 eV, so the other charges and the levels are less sure. On 67 bindings in 14 semiconductors, r²SCAN in VASP differed by 0.024 eV (2%) on average, and at most by 0.18 eV (43%), for Cu in InP. That leaves out five in which VASP ended in another spin state, and those in which it gave no value. In 58 tests of r²SCAN, PBEsol and RPBE on small cells, these settings gave forces within 0.5% of those at 600 eV with the default cores.", "doubts": ["A charged defect's binding here includes the electrostatic potential of a charged line, which depends on the distance to the other core, and in a real crystal on its screening."], "charge": {"at_the_core": -1, "in_the_perfect_crystal": 1}, "binding_energy_eV": {"r²SCAN": 1.82, "HSE06": 1.6, "dielectric-dependent r²SCAN hybrid": 1.78}, "by_charge": {"+1": {"r²SCAN at the core": "3 Ga at 1.95–1.98 Å, 0.0 μB", "r²SCAN in the perfect crystal": "3 Ga at 2.02 Å, 0.0 μB", "binding_eV": {"r²SCAN": 0.92, "HSE06": 0.91}}, "0": {"r²SCAN at the core": "4 Ga at 2.05–2.18 Å, 1.0 μB", "r²SCAN in the perfect crystal": "3 Ga at 1.99 Å, 1.0 μB", "binding_eV": {"r²SCAN": 1.49, "HSE06": 1.49}}, "−1": {"r²SCAN at the core": "3 Ga at 1.90–1.99 Å, 0.0 μB", "r²SCAN in the perfect crystal": "3 Ga at 1.91–2.09 Å, 0.0 μB", "binding_eV": {"r²SCAN": 2.22, "HSE06": 2.23}}, "−2": {"r²SCAN at the core": "3 Ga at 1.89–2.00 Å, 1.0 μB, but not stable while the clean core is neutral, so the core itself may hold these carriers", "r²SCAN in the perfect crystal": "not calculated"}, "−3": {"r²SCAN at the core": "3 Ga at 1.89–2.00 Å, 0.0 μB, but not stable while the clean core is neutral, so the core itself may hold these carriers", "r²SCAN in the perfect crystal": "leaves electrons in a band"}}, "charge_levels": {"about": "Transitions between the charges that count, in eV above the perfect crystal's valence edge, so with no shallow, hydrogen-like ones. HSE06 has only the charges that r²SCAN makes stable, or nearly so, in or near its gap, at the core or in the crystal. The core's are given only within the window in which the clean core stays neutral, as judged by the clean array's bands and by opening or forming a bond to trap two carriers, with like trials of one. Here it's narrowed by a deeper trap, which separate runs found by relaxing a guest's charged form without the guest.", "r²SCAN": {"crystal's_gap": 1.85, "in_the_perfect_crystal": {"+1/0": 1.05, "0/−1": 1.2}, "window": [0.22, 1.11], "at_the_core": {"+1/−1": 0.47}, "binding_eV_with_the_Fermi_level_at_the_window's_ends": [0.92, 2.13]}, "HSE06": {"crystal's_gap": 2.23, "in_the_perfect_crystal": {"+1/0": 1.39, "0/−1": 1.48}, "window": [0.28, 1.47], "at_the_core": {"+1/−1": 0.77}, "binding_eV_with_the_Fermi_level_at_the_window's_ends": [0.91, 2.22]}}, "structures_in_r²SCAN": {"about": "Of the main states. Atoms are given in Å from the guest, with z along the line, and at the core y normal to {111}. The crystal's nearest neighbours are 2.36 Å apart. A Löwdin charge depends on its basis, and suits only a comparison of the two places.", "clean_core": {"period_ang": 3.86, "in_7.71_ang_of_line": {"rings_of_3_4_5_or_7_atoms": {"5": 2, "7": 6}, "atoms_without_their_four_usual_neighbours": {"Ga bonded to 1 Ga and 2 P": 2, "Ga bonded to 1 Ga and 3 P": 2}}, "shortest_and_longest_bonds_ang": {"Ga–P": [2.28, 2.56], "Ga–Ga": [2.41, 2.41]}, "least_and_greatest_bond_angle_deg": [93, 143]}, "at_the_core": {"ang_from_the_core's_middle": 3.0, "side": "the extra half-plane's (compressed)", "clean_site's_Voronoi_volume_percent_over_the_crystal's": -5.8, "clean_site's_neighbours": {"Ga": 4}, "electron's_potential_energy_at_the_clean_site_over_the_far_atoms'_eV": 0.09, "nearest_atoms": "3 Ga at 1.90–1.99 Å", "ang_off_its_site": 0.89, "host_atoms_that_moved_over_0.3_bonds": 1, "Lowdin_charge_e": -0.69, "moment_added_to_the_cell_muB": 0.0, "charge_correction_eV": 0.06, "atoms": ["O 0.00 0.00 0.00", "Ga -1.30 0.87 -1.07", "Ga 1.65 0.89 0.39", "Ga -0.37 -1.11 1.61", "Ga -0.08 -1.95 -2.28", "P 2.79 0.10 -1.48", "P -0.40 0.18 -3.13", "Ga -1.51 0.71 2.78", "Ga 2.20 -2.17 -1.62", "P -3.45 0.01 -0.79", "P 2.59 0.19 2.41", "Ga 1.86 -2.04 2.23", "P 1.65 3.21 0.62", "P -1.54 3.20 -1.07", "P -1.91 -2.94 1.35", "Ga 1.75 0.98 -3.32", "Ga -3.18 -2.33 -0.57"]}, "in_the_perfect_crystal": {"nearest_atoms": "3 Ga at 2.02 Å", "ang_off_its_site": 0.4, "host_atoms_that_moved_over_0.3_bonds": 0, "Lowdin_charge_e": -0.67, "moment_added_to_the_cell_muB": 0.0, "charge_correction_eV": 0.07, "atoms": ["O 0.00 0.00 0.00", "Ga -1.12 0.79 1.47", "Ga -0.14 -2.00 -0.23", "Ga 1.84 0.80 -0.23", "Ga -1.48 1.05 -2.58", "P -0.15 0.11 3.52", "P 0.94 -2.98 1.63", "P 3.13 0.11 1.63", "P -1.26 3.19 1.54", "P -3.42 0.12 1.54", "P 0.90 -2.92 -2.19", "P 3.05 0.12 -2.19", "P 1.97 3.19 -0.32", "P -2.35 -2.92 -0.32", "Ga -0.17 -2.24 3.57", "Ga 3.17 -2.24 1.64", "Ga 2.06 0.91 3.57", "P -1.30 3.32 -2.26", "P -3.56 0.12 -2.26", "P -0.17 0.12 -4.22"]}}, "run_times": ["r²SCAN relaxation of the host alone in the dipole's cell, with a search for lower electronic states, in our DFT code (576 atoms): 45 s on one H100.", "a search of a defect's sites and shapes, with the learned potential PET-MAD, 2 runs (576 atoms): 287 to 298 s each on 16 vCPUs (AMD EPYC, Intel Xeon).", "r²SCAN relaxation of the defect in the dipole's cell, with a search for lower electronic states, in our DFT code, 23 runs (576 atoms): 44 to 143 s each on one H100.", "relaxations with a learned potential, and not DFT, 9 runs (576 atoms): 4 to 11 s each on one shared H100.", "r²SCAN relaxation of the host after the guest has left, in the dipole's cell, with a search for lower electronic states, in our DFT code, 5 runs (576 atoms): 48 to 59 s each on one H100.", "HSE06 single point of the defect in the dipole's cell, with a search for lower electronic states, in our DFT code, 5 runs (576 atoms): 97 to 103 s each on one H100.", "HSE06 single point of the host alone in the dipole's cell, with a search for lower electronic states, in our DFT code (576 atoms): 85 s on one H100.", "r²SCAN relaxation of carriers that the clean core traps, in the dipole's cell, with a search for lower electronic states, in our DFT code, 6 runs (576 atoms): 64 to 160 s each on one H100.", "HSE06 single point of carriers that the clean core traps, in the dipole's cell, with a search for lower electronic states, in our DFT code, 2 runs (576 atoms): 90 to 91 s each on one H100.", "dielectric-dependent r²SCAN hybrid single point of the defect in the dipole's cell, with a search for lower electronic states, in our DFT code (576 atoms): 126 s on one H100.", "dielectric-dependent r²SCAN hybrid single point of the host alone in the dipole's cell, with a search for lower electronic states, in our DFT code (576 atoms): 116 s on one H100.", "r²SCAN relaxation of the host alone in the perfect supercell, with a search for lower electronic states, in our DFT code (576 atoms): 35 s on one H200.", "r²SCAN relaxation of the defect in the perfect supercell, with a search for lower electronic states, in our DFT code, 14 runs (576 atoms): 41 to 104 s each on one H100.", "HSE06 single point of the defect in the perfect supercell, with a search for lower electronic states, in our DFT code, 3 runs (576 atoms): 100 to 103 s each on one H100.", "HSE06 single point of the host alone in the perfect supercell, with a search for lower electronic states, in our DFT code (576 atoms): 79 s on one H200.", "dielectric-dependent r²SCAN hybrid single point of the defect in the perfect supercell, with a search for lower electronic states, in our DFT code (576 atoms): 123 s on one H100.", "dielectric-dependent r²SCAN hybrid single point of the host alone in the perfect supercell, with a search for lower electronic states, in our DFT code (576 atoms): 112 s on one H200."]}